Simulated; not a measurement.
{"formula": "SrCo2F6", "space_group": "P-31m", "property": "band gap", "method": {"name": "HSE06, without phonons or spin–orbit coupling", "program": "dft", "known_error": "In our tests on 44 magnetic insulators of 3d metals, HSE06 missed the measured gap, mostly an edge of absorption, by 0.7 eV on average, and was usually too wide."}, "notes": ["Excitations within a partly filled d shell can absorb light far below this gap.", "The remaining notes are on the crystal's structure and ground state.", "r²SCAN+U can choose the wrong magnetic order, or give one to a crystal that really has none."], "caution": "The crystal's structure or ground state is in some doubt; see the notes after the results.", "structure": {"cell": {"a": 5.37, "c": 5.166}, "sites": [["Sr", "1a", 0, 0, 0], ["Co", "2d", "1/3", "2/3", 0.5], ["F", "6k", 0.358, 0, 0.2881]], "relaxed_in": "r²SCAN+U (U = 2.3 eV on Co)", "starting_structure": "a calculated one from the Alexandria database"}, "values": {"band_gap_eV": 5.08, "gap_type": "direct", "valence_top_at": "Γ", "conduction_bottom_at": "Γ", "least_direct_gap_eV": 5.08, "sizes_of_the_largest_moments_within_atomic_spheres_μB": {"Co": 2.66}}, "ground_state": {"method": "r²SCAN+U", "program": "dft", "energy_above_hull_meV_per_atom": 27, "band_gap_eV": 3.97, "magnetic_order": "ferromagnetic", "kind_of_order_is_decided_in_this_method": false}, "notes_on_the_results": {"notes": ["Both edges belong to the minority spin.", "The remaining notes are on the crystal's structure and ground state.", "The magnetic order is undecided, since the lowest states are too close to rank with confidence."]}, "run_times": {"this_property": ["HSE06 single point (9 atoms, 4×4×4 k-mesh, spin-polarised): 16 s on 16 vCPUs (AMD EPYC)."]}}